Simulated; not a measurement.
{"formula": "Rh2Si", "space_group": "Pnma", "property": "relaxed structure and ground state", "method": {"name": "LAK", "program": "VASP 6.6.1", "in_general": "The crystal is relaxed with density functional theory in VASP, a plane-wave PAW code, using LAK, a meta-GGA functional, with spin. DFT starts from a learned potential's guess (PET-MAD or PET-OMat) where that lies near the starting structure, and from the starting structure too where the guess goes far. A few collinear magnetic orders are tried wherever a moment survives, and the relaxation keeps the starting symmetry unless such an order lowers it. All this is at 0 K, for perfectly ordered crystals, without zero-point energy, spin–orbit coupling, a Hubbard U or long-range dispersion forces. VASP gives the energies, forces and stresses, and our own optimiser moves the atoms and the cell, with the stress corrected for the finite cutoff."}, "structure": {"cell": {"a": 5.708, "b": 3.938, "c": 7.312}, "sites": [["Rh", "4c", 0.0259, 0.25, 0.1844], ["Rh", "4c", 0.1514, 0.25, 0.5704], ["Si", "4c", 0.2346, 0.25, 0.8909]], "relaxed_in": "LAK", "starting_structure": "a calculated one from the Materials Project", "before_relaxation": {"space_group": "Pnma", "cell": {"a": 5.457, "b": 3.926, "c": 7.376}, "sites": [["Rh", "4c", 0.027, 0.25, 0.1964], ["Rh", "4c", 0.159, 0.25, 0.5699], ["Si", "4c", 0.2232, 0.25, 0.8937]]}}, "values": {"volume_Å3_per_atom": 13.7, "density_g_per_cm3": 9.45, "formation_energy_eV_per_atom": -0.721, "band_gap_eV": 0.0, "magnetic_order": "none"}, "notes_on_the_results": {"notes": ["Relaxed Rh₂Si: space group Pnma, 12 atoms in the primitive cell, 13.70 Å³ per atom, 9.45 g/cm³", "Neighbours: Rh1 has 5 Si (1 at 2.45, 2 at 2.53 and 2 at 2.83 Å) and 8 Rh at 2.82 to 3.01 Å. Rh2 has 4 Si (1 at 2.39, 1 at 2.40 and 2 at 2.45 Å) and 8 Rh at 2.82 to 2.91 Å. Si has 9 Rh (7 at 2.39 to 2.53 and 2 at 2.83 Å). The shortest Si–Si distance is 3.52 Å.", "Formation energy: −0.721 eV per atom, from fcc Rh (space group Fm-3m) and Si (space group Fd-3m).", "Magnetism: no moments.", "This is the lowest state found from two collinear starts. On the structure relaxed from parallel spins, rougher runs with fewer k-points give the states these energies in meV per Rh: parallel, 0; no moments, +0.3. With each relaxed and with the full k-points, this state lies 0.1 meV per Rh below parallel spins.", "Band gap (LAK): none, so it is a metal. The density of states at the Fermi level, averaged over about 0.1 eV, is 0.74 per eV per atom."]}, "run_times": {"this_calculation": ["VASP, LAK single point, 3 runs (12 atoms, light settings): from 2.8 min (36 k-points, spin-polarised) to 11 min (144 k-points, spin-polarised) on 4 vCPUs (AMD EPYC), summing to 17 min.", "VASP, LAK single point, 2 runs (12 atoms, 280 k-points): 3.8 min and 12 min (spin-polarised) on 16 vCPUs (AMD EPYC).", "The learned potential PET-OMat, finite-difference Hessian to precondition DFT's relaxation, 2 runs (12 atoms): 8 to 17 s each on 4 vCPUs.", "VASP, LAK relaxation, 2 runs (12 atoms): 9.2 min (280 k-points, 3 steps) and 19 min (120 k-points, spin-polarised, 4 steps) on 16 vCPUs.", "VASP, LAK single point with band energies (12 atoms, 280 k-points, bands at 156 k-points): 13 min on 16 vCPUs (AMD EPYC).", "Together these used 17 vCPU-hours."]}}